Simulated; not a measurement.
{"formula": "BeSe", "space_group": "F-43m", "property": "core-level shift in X-ray photoemission", "of": {"line": "Se 3d", "reference": "2H-NbSe₂, in space group 194"}, "method": {"name": "r²SCAN without spin–orbit coupling, with a core electron taken out of one atom in a supercell of 32 atoms, and the valence electrons relaxed (ΔSCF). Our own script subtracts the reference crystal's result", "program": "VASP 6.6.1, with our DFT code and pydefect 0.10.1 for a charged supercell's images", "known_error": "In our tests on 31 lines of mostly covalent crystals with a gap and no oxygen or halogen, it missed the measured shifts by 0.3 eV on average, usually too high, and by about 0.9 in diamond, AlN and ZnS, while in ionic oxides most shifts were about 1 eV too high."}, "notes": ["The hole leaves the supercell charged. The screening part includes a correction of +0.46 eV for its periodic images, with the electrons' permittivity of 5.6 that our DFT code gives in r²SCAN.", "Counted from the valence band's top, as the known error's measurements of such crystals are too, a shift tells as much of that top as of the atom's charge. Counted from the Fermi level, as most spectra are, the line would lie higher by up to that top's real distance from the conduction band. The top is r²SCAN's, whose error differs between kinds of state, so a small shift between two crystals with unlike tops may be the functional's.", "A positive shift is a higher binding energy than the reference's. The initial-state part is from the level's depth in the ground state, and the screening part is positive where the hole is screened less well than in the reference. Satellites, vibrations and surfaces are left out.", "The level's depth is from the crystal's own cell, and the screening part from two runs of the supercell with the same settings, with the hole and without. There the hole's atom is a species of its own, and the others may have softer PAW files.", "The reference was calculated at its measured structure.", "The remaining notes are on the crystal's structure and ground state.", "The gap in r²SCAN is typically 20 to 30% too narrow, by our tests."], "structure": {"cell": {"a": 5.162}, "sites": [["Be", "4a", 0, 0, 0], ["Se", "4c", 0.25, 0.25, 0.25]], "relaxed_in": "r²SCAN", "starting_structure": "a calculated one from the Materials Project"}, "values": {"binding_energy_from_the_valence_band_top_eV": 53.56, "binding_energy_shift_eV": 0.46, "initial_state_part_eV": -0.69, "screening_part_eV": 1.15, "counted_from": "the valence band's top", "reference_counted_from": "the Fermi level"}, "ground_state": {"method": "r²SCAN", "program": "our DFT code", "energy_above_hull_meV_per_atom": 0, "magnetic_order": "none"}, "run_times": {"this_property": ["Our DFT code, r²SCAN DFPT permittivity and Born charges with their ground state (2 atoms, 7×7×7 k-mesh, 7×7×7 k-mesh for the density and further k-points of its own for the field's response): 14 s on 4 vCPUs (Intel Xeon).", "pydefect, image-charge correction: 1 s on 4 vCPUs (Intel Xeon).", "Its runs, timed or not, include those on its reference."]}}